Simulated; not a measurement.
{"title": "On bare amorphous HfO₂, one Hf atom takes 2 acac", "sort": "removal by an acid", "process": "A model of a step in thermal atomic layer etching. Materials and reagents are varied systematically, so this pair needn't be a known or workable etch.", "surface": "bare amorphous HfO₂. The reacting atom is one of the top Hf atoms, chosen for its low coordination. It starts with 5 O as neighbours.", "notation": "Each energy is that of its equation's right side less the left, so it's negative where energy is released. What isn't in square brackets is a gas. acac is acetylacetonate.", "series": [{"series": "On oxides, a metal atom takes 2 acac", "what_changes": "the surface", "here": "bare amorphous HfO₂"}, {"series": "On bare amorphous HfO₂, one Hf atom takes 2 of an anionic ligand", "what_changes": "the ligand", "here": "acac"}, {"series": "On bare amorphous HfO₂, one Hf atom takes one acac after another", "what_changes": "their number", "here": 2}], "method": {"slab": "The slab was cut from a glass that the learned potential PET-MAD-S 1.6 quenched from the melt, and that r²SCAN+rVV10 relaxed to zero stress. Its lower part is held, and carries three split water molecules. That potential placed the water, and annealed the slab, and r²SCAN+rVV10 then chose among several forms. For this record DFT relaxed all but the 49 held atoms of the slab's 93 (Hf₂₈H₆O₅₉), in a periodic cell of 11.05 by 10.82 Å at 92° (1.19 nm²) that is 30 Å high.", "dft": "Plane-wave PAW DFT in our DFT code, with a cutoff of 570 eV (around which the plane waves fade out), the Γ point alone, Gaussian smearing of 0.02 eV and a dipole correction. Each gas is one molecule in a box, at the same cutoff. Structures were converged on r²SCAN+rVV10's own forces, to 0.03 eV/Å unless a doubt says otherwise, by our optimiser, in which a learned potential only chooses the next point. Each energy is then a single point with a search for lower electronic states, magnetic ones included. The values in HSE06-D3(BJ), rev-vdW-DF2, RPBE and ωB97M-V are such single points on r²SCAN+rVV10's structures, and not those methods' own minima or saddles. RPBE has no dispersion term, so can put a state that dispersion binds, as it does a large adsorbed molecule, far too high.", "search": "Each changed surface was searched with the potential PET-MAD-S 1.6, learned from r²SCAN without spin, with D3(BJ) added, in 480 to 816 relaxations from random starts, short hot dynamics, ligands placed anew, hops of anions and hops of protons. Only forms in which every ligand is whole and bonded to the reacting atom, and no other metal atom has moved by over 1.6 Å, were counted. Those counts include a deeper search, from new starts and with more moves of anions, for the surface with 1 acac on its Hf atom and 1 H on its O atoms and the surface with 2 acac on its Hf atom and 2 H on its O atoms. Molecules' shapes and spins were searched with the learned potential OrbMol-v2. DFT relaxed the lowest one or few of each, and its own lowest is given. A lower form may exist."}, "known_errors": ["This sort missed our check against whether acetylacetone etches oxide powders continuously, a little or not at all, which tests only an order. Over 9 cases, the energy of an atom's whole removal from one flat face in r²SCAN+rVV10 put 7 of 20 like pairs (35%) in the measured order, where the mark was 75% and chance gives 50%. So these energies alone don't tell which oxides an acid etches. No other acid was tested. Split afterwards, 4 of 6 pairs of one valence were right, but only 3 of the other 14. The likely reason is that these energies lack the entropy of the gas that is used up, and so favour a metal that takes more ligands.", "A search with twice the effort and another seed led DFT to a form of one of the changed surfaces over 0.1 eV lower in 11 of 46 repeated cases (by up to 1.33 eV). Those repeats were made without any deeper search. On halides, slabs with 1.5 to 2.1 times the atoms changed 12 cases' energies by 0.076 eV on average (2.1% of their mean size), and by at most 0.22. VASP, on the same structures and where it found the same total moments, changed 26 cases' energies by 0.035 eV on average (1.3% of their mean size), and by at most 0.18. A finer k-mesh changed 24 cases' energies by 0.007 eV on average (0.2% of their mean size), and by at most 0.08.", "With two or more ligands on the atom, one search alone can miss a far lower form. ", "Molecules and crystals passed our check of the changes between like cases, against measured or tabulated enthalpies, which include the vibrations that these energies lack. r²SCAN+rVV10's mean errors, with their shares of the enthalpies' mean size, were 0.17 eV (5%) for 19 sublimations of halides, 0.10 eV (9%) for 13 gaseous dimers and adducts, 0.31 eV (33%) for 9 gas reactions that each exchange two to four F for Cl (half of it from InF₃ alone) and 0.33 eV (35%) for 4 reactions that form gaseous acetylacetonates. In the first two groups its values mostly lie above the enthalpies. On r²SCAN+rVV10's structures the four shares were 4, 8, 50 and 52% in HSE06-D3(BJ); 11, 10, 39 and 46% in rev-vdW-DF2; 43, 42, 41 and 53% in RPBE; 4, 5, 35 and 24% in ωB97M-V.", "Energies are electronic ones, extrapolated to no smearing, with no zero-point, thermal or entropy terms and no spin–orbit coupling. They hold for this slab and coverage, and the slab's size wasn't varied for this case.", "These are differences between minima. No barrier was calculated, nor any decomposition of the ligands, and each gas is the one written molecule, though some would condense or form larger ones."], "doubts": ["This is one patch of 1.2 nm² of one glass, whose sites differ from each other and from other patches'.", "Some of these results are doubtful; see the notes after them."], "values": [{"quantity": "energy to take up the last ligand from its acid", "definition": "[the surface with 1 acac on its Hf atom and 1 H on its O atoms] + Hacac → [the surface with 2 acac on its Hf atom and 2 H on its O atoms]", "eV": {"r²SCAN+rVV10": -1.61, "HSE06-D3(BJ)": -1.61, "rev-vdW-DF2": -1.2, "RPBE": 0.51, "ωB97M-V": -1.78}, "agreement": "The 4 methods with dispersion agree on the sign, and span 0.58 eV, or 36% of r²SCAN+rVV10's value. RPBE, without dispersion, has the opposite sign to r²SCAN+rVV10."}], "notes": ["In the search for the surface with 2 acac on its Hf atom and 2 H on its O atoms, the learned potential met a form 0.69 eV below its own lowest, in which a ligand was no longer bonded to the reacting atom, and which DFT didn't calculate. That form was passed over, so the state may be metastable."], "states": {"about": "All of these are r²SCAN+rVV10's, unless a key names another method. An atom's number is its place in the cell, and a bonded neighbour is any atom within about 1.3 times the sum of the covalent radii. A slab's gap and edges are those of the whole thin slab at its k-points, surface states and underside included, so they aren't the material's own. The dipole is the whole cell's, and is positive where its positive end is on top. Numbers differ from state to state. Positions are those of the reacting atom, its ligands and their bonded neighbours, or of the atoms around a vacancy, with the vacuum along +z.", "each": [{"state": "the starting surface", "formula": "Hf₂₈H₆O₅₉", "bonded_neighbours_Å": {"Hf84": "O68 2.01, O83 2.01, O54 2.02, O81 2.06, O78 2.22"}, "bonds_that_tie_it_to_the_surface_Å": {"Hf84": [2.01, 2.01, 2.02, 2.06, 2.22]}, "bader_charges_e": {"Hf84": 2.67}, "gap_eV": {"r²SCAN+rVV10": 4.29, "HSE06-D3(BJ)": 5.35}, "band_edges_from_the_vacuum_eV": {"r²SCAN+rVV10": {"highest_filled": -7.09, "lowest_empty": -2.8}, "HSE06-D3(BJ)": {"highest_filled": -7.79, "lowest_empty": -2.43}}, "dipole_e_Å": -0.37, "positions_Å": "O54 0.50 6.81 13.90; O68 3.05 8.14 14.26; O78 0.85 4.96 15.83; O81 3.36 5.31 15.56; O83 0.99 8.44 15.93; Hf84 1.97 6.80 15.29"}, {"state": "the surface with 1 acac on its Hf atom and 1 H on its O atoms", "formula": "Hf₂₈C₅H₁₄O₆₁", "other_starts_relaxed_by_dft_lie_higher_by_eV": [0.05, 0.47], "bonded_neighbours_Å": {"Hf84": "O81 2.05, O100 2.06, O68 2.07, O78 2.09, O83 2.15, O54 2.18", "H108": "O82 0.96"}, "bonds_that_tie_it_to_the_surface_Å": {"Hf84": [2.05, 2.07, 2.09, 2.15, 2.18]}, "ligands'_bonds_to_metal_atoms_Å": ["acac: O94–Hf79 2.09, O100–Hf84 2.06"], "rise_from_its_starting_place_Å": 0.12, "bader_charges_e": {"Hf84": 2.74, "O94": -1.29, "O100": -1.28, "sum over the ligands": -0.68}, "gap_eV": {"r²SCAN+rVV10": 3.3, "HSE06-D3(BJ)": 4.26}, "dipole_e_Å": 0.42}, {"state": "the surface with 2 acac on its Hf atom and 2 H on its O atoms", "formula": "Hf₂₈C₁₀H₂₂O₆₃", "other_starts_relaxed_by_dft_lie_higher_by_eV": [0.1, 0.36, 0.52, 0.65, 0.84, 0.86], "bonded_neighbours_Å": {"Hf84": "O81 2.07, O68 2.08, O83 2.15, O78 2.15, O114 2.17, O94 2.23, O54 2.35", "H122": "O72 0.98", "H123": "O82 0.96"}, "bonds_that_tie_it_to_the_surface_Å": {"Hf84": [2.07, 2.08, 2.15, 2.15, 2.35]}, "ligands'_bonds_to_metal_atoms_Å": ["acac: O94–Hf84 2.23, O100–Hf79 2.16", "acac: O108–Hf71 2.12, O114–Hf84 2.17"], "rise_from_its_starting_place_Å": 0.31, "bader_charges_e": {"Hf84": 2.77, "O94": -1.25, "O100": -1.3, "O108": -1.28, "O114": -1.25, "sum over the ligands": -1.45}, "gap_eV": {"r²SCAN+rVV10": 2.93, "HSE06-D3(BJ)": 3.75}, "band_edges_from_the_vacuum_eV": {"r²SCAN+rVV10": {"highest_filled": -5.29, "lowest_empty": -2.37}, "HSE06-D3(BJ)": {"highest_filled": -5.74, "lowest_empty": -1.99}}, "dipole_e_Å": 0.68, "positions_Å": "O54 0.42 6.90 13.95; O68 2.96 8.10 14.21; Hf71 7.50 6.66 15.35; O72 4.70 2.89 17.31; O78 0.90 5.01 15.66; Hf79 1.88 3.25 15.10; O81 3.45 5.28 15.31; O82 3.02 10.88 16.72; O83 1.01 8.65 15.88; Hf84 2.08 6.81 15.60; O94 1.72 6.16 17.70; C95 0.75 5.70 18.36; C96 -0.24 6.68 18.91; C97 0.52 4.32 18.66; C98 1.11 3.18 18.14; C99 0.63 1.83 18.59; O100 2.05 3.15 17.25; H101 0.19 7.17 19.79; H102 -1.18 6.21 19.19; H103 -0.42 7.45 18.16; H104 -0.29 4.14 19.35; H105 -0.21 1.88 19.28; H106 1.46 1.31 19.08; H107 0.35 1.24 17.71; O108 6.59 7.99 16.72; C109 6.35 8.32 17.93; C110 7.56 8.58 18.78; C111 5.09 8.51 18.49; C112 3.82 8.28 17.92; C113 2.65 8.67 18.78; O114 3.64 7.75 16.79; H115 7.32 8.68 19.84; H116 8.04 9.50 18.44; H117 8.28 7.77 18.64; H118 5.08 8.90 19.49; H119 2.46 7.88 19.51; H120 1.76 8.80 18.16; H121 2.87 9.59 19.33; H122 3.79 3.01 17.63; H123 2.29 11.23 17.24"}, {"state": "Hacac", "formula": "C₅H₈O₂", "bonded_neighbours_Å": {"H1": "O8 1.03"}, "bader_charges_e": {"H1": 0.65, "O8": -1.2}}]}, "notes_on_the_results": {"doubts": ["In the surface with 2 acac on its Hf atom and 2 H on its O atoms the ligands come within 2.3 Å of their periodic images, so its energy is that of a crowded layer."]}, "run_times": ["r²SCAN+rVV10 relaxation in our DFT code, with the learned potential PET-MAD choosing the steps, 11 runs (93 to 123 atoms): 36 to 243 s each on 16 vCPUs (AMD EPYC, AMD EPYC 9755, Intel Xeon, Intel Xeon 6975P-C, Intel Xeon Platinum 8488C).", "r²SCAN+rVV10 single point in our DFT code, with a search for lower electronic states, 11 runs (93 to 123 atoms): 101 to 352 s each on 16 vCPUs (AMD EPYC, AMD EPYC 9755, Intel Xeon, Intel Xeon 6975P-C).", "search for low forms with the learned potential PET-MAD and D3(BJ), 6 runs (96 to 123 atoms): 1,738 to 5,754 s each on 16 vCPUs (AMD EPYC, Intel Xeon).", "search for low forms with the learned potential PET-MAD and D3(BJ) (93 atoms): 1,671 s on 32 vCPUs (AMD EPYC).", "rev-vdW-DF2 single point in our DFT code, with a search for lower electronic states, 3 runs (93 to 123 atoms): 45 to 70 s each on 16 vCPUs (AMD EPYC).", "RPBE single point in our DFT code, with a search for lower electronic states, 3 runs (93 to 123 atoms): 38 to 59 s each on 16 vCPUs (AMD EPYC).", "HSE06-D3(BJ) single point in our DFT code, with a search for lower electronic states, 2 runs (93 to 108 atoms): 17 to 21 s each on one H200.", "ωB97M-V single point in our DFT code, with a search for lower electronic states (93 atoms): 49 s on one H200.", "ωB97M-V single point in our DFT code, with a search for lower electronic states (108 atoms): 56 s on one H100.", "HSE06-D3(BJ) single point in our DFT code, with a search for lower electronic states (123 atoms): 1,739 s on 16 vCPUs (Intel Xeon).", "ωB97M-V single point in our DFT code, with a search for lower electronic states (123 atoms): 3,702 s on 16 vCPUs (Intel Xeon).", "search for a molecule's low forms with the learned potential OrbMol-v2 (15 atoms): 105 s on 8 vCPUs (AMD EPYC).", "r²SCAN+rVV10 relaxation of a molecule in our DFT code, with the learned potential OrbMol-v2 choosing the steps (15 atoms): 28 s on 16 vCPUs (AMD EPYC).", "r²SCAN+rVV10 single point of a molecule in our DFT code, with a search for lower electronic states (15 atoms): 48 s on 8 vCPUs (AMD EPYC).", "rev-vdW-DF2 single point of a molecule in our DFT code, with a search for lower electronic states (15 atoms): 30 s on 8 vCPUs (AMD EPYC).", "RPBE single point of a molecule in our DFT code, with a search for lower electronic states (15 atoms): 18 s on 8 vCPUs (AMD EPYC).", "HSE06-D3(BJ) single point of a molecule in our DFT code, with a search for lower electronic states (15 atoms): 13 s on one H200.", "ωB97M-V single point of a molecule in our DFT code, with a search for lower electronic states (15 atoms): 21 s on one H200."]}